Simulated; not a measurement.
{"material": "amorphous SiO₂/largely crystalline HfO₂ with an oxide layer of 75% Ge and 25% Ca", "family": "dipole layers between amorphous silica and largely crystalline hafnia", "design": {"dopant": "Ge", "codopant": "Ca", "share": 25}, "added_cations_1e14_per_cm2": {"Ca": 1.81, "Ge": 5.44}, "method": "Learned potentials made this structure. NEP89 quenched the two films, and PET-MAD relaxed them, and then, with every mass set to 25 u, melted the middle of the stack at 5000 K, held it at 3200 K for 4.5 ps, cooled it to 1400 K in 9 ps and then to 100 K, and relaxed it. r²SCAN at 500 eV (PAW, Γ point, dipole correction) then relaxed it for up to 12 steps, towards 0.12 eV/Å. Atoms tagged 0 stayed where the potentials put them, and those tagged 2 moved as one body. The undoped stacks' and crystalline oxides' values were calculated beforehand in the DFT code, with the same PAW files. A threshold shift is the vacuum step of a blank, which is the same stack with a layer of HfO₂, less this stack's.", "check_against_measurements": "This method missed its check: for six elements, differences between mean shifts were 0.32 V off, where 0.25 was allowed and predicting no change gives 0.44. That supports a large change's direction, and not its size. The other quantities are unchecked. No measured shift was compared for Ca. No measured shift was compared for Ge.", "limits": "There is no silicon channel, gate metal or fixed charge, and the layer was put at the interface by hand. The potentials have no explicit long-range electrostatics. PET-MAD's energies favour large dipoles more than r²SCAN's do, so it probably exaggerates differences between layers. The slab's free faces can set its gap. The melt's height is fixed by an assumed volume for each oxide, which the added thickness mostly repeats.", "note": "This is one small glass. Its step scatters from glass to glass by 0.6 to 1.2 V, depending on the layer, so only the mean of many is a prediction. A state's shares are as the DFT code divides it among the atoms, and another division would give other shares.", "zero_of_the_shifts": "The blank only adds HfO₂ to HfO₂, which should shift nothing, yet its vacuum step lies 0.26 ± 0.05 V from that of the stack with no layer, for an unknown cause. So the zero of these shifts is unsure by about that much, and those from the blank were mostly more negative than the measured ones. This layer's mean shift is negative from the blank and positive from the stack with no layer, so the calculation doesn't show which way it moves a threshold.", "threshold_shift_of_all_cells_V": {"mean": -0.26, "standard_error": 0.087, "cells": 128, "mean_from_the_stack_with_no_layer": 0.005}, "r2SCAN": {"vacuum_step_hafnia_less_silica_eV": -1.374, "slab_gap_eV": 4.159, "highest_filled_state_shares": {"O": 0.96, "Si": 0.0, "Hf": 0.03, "Ge": 0.01, "Ca": 0.01}, "lowest_empty_state_shares": {"O": 0.41, "Si": 0.0, "Hf": 0.56, "Ge": 0.02, "Ca": 0.0}, "threshold_shift_V": 0.204, "largest_force_left_eV_per_angstrom": 0.116, "dopants": {"Ca": {"effective_coordination_number": 4.79, "oxygen_bond_angstrom": 2.356, "share_of_its_oxygens_on_Si": 0.22, "share_of_its_oxygens_on_Hf": 0.56}, "Ge": {"effective_coordination_number": 4.24, "oxygen_bond_angstrom": 1.787, "share_of_its_oxygens_on_Si": 0.12, "share_of_its_oxygens_on_Hf": 0.75}}, "Si_O_Si_bridges": 46, "oxygens_on_one_Si": 4, "O_O_bonds": 0}, "structure_from_the_learned_potentials": {"cell_angstrom": [10.5, 10.5, 29.0], "elements": "O O O O O Si Si O O O O O O O Si O O Si O O O Si Si Si Si O O Si O O O Si O Si O O O O O O O Si O O O Si O Si O O Si Si O O Si O Si O O Si Si O O O Si O Si O O Si O Si Hf Hf Hf Hf Hf O O O O Hf O O Hf O Hf Hf Hf O O O O Hf O Hf O O O O O O O O O O O O O O O Hf Hf O Hf O Hf O O O Hf O Hf O O O O Hf O Hf O Hf Hf Hf O O O O O O O O O Hf O O O Ge Ca Ge O O O O O O Ge Ge O O Ca O O O Ge Ge", "tags": "1110111100111110000111101000101100000110110110000100000100101100011000012121212121222121221112221112222122112112122122121111221111112122122122111111111111111111111111", "positions_angstrom": [[2.511, 8.28, 12.69], [2.343, 7.39, 10.26], [2.165, 4.45, 10.014], [6.349, 4.383, 5.751], [7.009, 9.044, 9.195], [3.019, 7.058, 11.695], [1.766, 4.35, 11.592], [4.623, 7.102, 11.522], [3.03, 7.819, 6.103], [0.044, 4.913, 8.482], [10.363, 0.362, 9.843], [8.206, 3.609, 12.402], [8.292, 10.247, 11.387], [6.56, 5.316, 11.46], [1.934, 9.718, 12.099], [4.617, 9.996, 6.272], [5.6, 1.878, 5.757], [1.66, 4.864, 8.538], [2.139, 3.711, 7.506], [2.434, 5.675, 12.266], [7.196, 7.848, 11.471], [6.811, 4.353, 12.714], [2.455, 8.767, 9.4], [7.954, 4.515, 6.015], [6.107, 6.739, 10.967], [3.749, 8.804, 8.452], [10.024, 2.492, 7.437], [2.183, 3.877, 5.885], [6.471, 2.362, 10.284], [4.959, 3.397, 7.831], [0.315, 9.806, 12.175], [9.45, 3.272, 11.468], [3.728, 3.622, 5.455], [8.817, 10.15, 6.152], [9.662, 0.844, 5.42], [1.021, 2.878, 5.289], [1.15, 9.013, 8.45], [5.56, 3.305, 12.612], [6.216, 6.6, 9.349], [2.187, 6.271, 7.943], [0.153, 4.332, 11.726], [5.338, 2.128, 11.51], [5.723, 0.973, 8.23], [9.41, 8.46, 9.888], [2.503, 9.894, 10.589], [6.803, 7.678, 8.302], [1.872, 5.429, 5.476], [10.202, 9.527, 8.934], [5.679, 7.827, 7.133], [5.213, 0.831, 12.531], [5.149, 3.364, 6.203], [10.038, 2.383, 5.809], [9.385, 9.998, 7.653], [8.171, 4.303, 7.631], [5.798, 0.552, 6.648], [4.176, 2.165, 10.279], [9.48, 3.697, 8.379], [8.848, 3.365, 5.269], [9.934, 1.798, 11.961], [4.233, 8.568, 6.938], [7.952, 8.914, 10.523], [9.146, 3.216, 9.876], [7.244, 10.468, 6.268], [8.555, 5.945, 5.499], [9.135, 7.288, 6.218], [2.338, 3.04, 12.352], [5.318, 2.304, 9.061], [8.223, 7.359, 7.577], [0.26, 7.228, 6.396], [1.817, 6.752, 6.431], [8.934, 8.699, 5.417], [9.822, 0.32, 11.369], [0.974, 1.365, 23.295], [8.016, 4.959, 18.955], [3.568, 3.115, 22.21], [10.081, 8.267, 19.476], [8.817, 6.615, 22.186], [6.413, 3.579, 18.844], [2.452, 4.864, 21.914], [4.447, 9.751, 15.048], [7.697, 4.866, 21.902], [2.634, 8.301, 18.873], [4.939, 3.119, 23.683], [7.381, 10.109, 23.72], [6.233, 1.363, 23.306], [9.011, 6.522, 20.085], [3.569, 6.617, 22.207], [6.18, 5.82, 15.773], [8.815, 10.115, 22.186], [2.126, 3.112, 23.731], [8.76, 10.032, 15.861], [4.694, 5.373, 17.469], [4.174, 5.686, 15.007], [6.234, 4.865, 23.303], [10.183, 3.114, 23.662], [0.978, 4.862, 23.297], [5.395, 3.502, 15.972], [0.675, 2.094, 14.583], [6.411, 6.266, 19.48], [4.978, 1.371, 21.724], [4.979, 8.365, 21.723], [7.382, 6.615, 23.717], [2.124, 6.615, 23.723], [3.677, 10.018, 20.073], [7.698, 8.364, 21.899], [10.226, 1.368, 21.705], [8.975, 3.192, 20.059], [1.184, 2.877, 19.825], [10.226, 8.369, 21.707], [7.578, 5.035, 17.032], [6.435, 7.754, 15.771], [6.235, 8.362, 23.302], [5.959, 9.476, 16.495], [7.382, 3.116, 23.72], [0.978, 8.366, 23.294], [3.923, 6.876, 19.971], [3.567, 10.118, 22.206], [4.938, 10.118, 23.678], [9.795, 7.895, 17.555], [2.123, 10.116, 23.727], [4.665, 1.191, 19.56], [3.632, 2.052, 14.645], [6.853, 2.526, 16.879], [6.307, 10.214, 20.202], [10.184, 6.616, 23.661], [4.938, 6.616, 23.683], [4.093, 3.074, 20.178], [10.049, 1.269, 16.003], [2.522, 4.643, 18.846], [4.728, 4.884, 19.411], [3.364, 1.737, 18.101], [0.73, 4.984, 19.845], [8.815, 3.116, 22.187], [10.102, 1.617, 19.54], [2.45, 1.367, 21.912], [10.226, 4.863, 21.709], [1.072, 9.542, 19.168], [2.453, 8.369, 21.913], [4.976, 4.87, 21.724], [6.05, 0.844, 17.974], [10.182, 10.121, 23.66], [7.697, 1.364, 21.908], [4.675, 8.744, 18.0], [5.685, 8.19, 19.667], [6.897, 5.158, 14.079], [2.273, 7.582, 17.144], [8.518, 2.528, 15.891], [2.143, 1.955, 13.714], [0.68, 6.018, 16.64], [3.866, 4.42, 16.148], [10.071, 4.879, 18.304], [6.241, 0.929, 15.446], [1.192, 6.954, 19.669], [9.053, 10.141, 20.014], [8.521, 1.271, 18.189], [2.252, 3.819, 16.475], [7.527, 10.497, 18.95], [4.878, 0.822, 14.31], [2.467, 0.3, 13.152], [7.249, 8.906, 18.228], [2.424, 8.575, 15.152], [0.543, 1.975, 17.668], [0.21, 7.549, 15.055], [0.808, 10.059, 15.997], [2.097, 2.924, 18.156], [10.029, 8.806, 16.032]]}, "structure_after_r2SCAN": {"cell_angstrom": [10.5, 10.5, 29.0], "elements": "O O O O O Si Si O O O O O O O Si O O Si O O O Si Si Si Si O O Si O O O Si O Si O O O O O O O Si O O O Si O Si O O Si Si O O Si O Si O O Si Si O O O Si O Si O O Si O Si Hf Hf Hf Hf Hf O O O O Hf O O Hf O Hf Hf Hf O O O O Hf O Hf O O O O O O O O O O O O O O O Hf Hf O Hf O Hf O O O Hf O Hf O O O O Hf O Hf O Hf Hf Hf O O O O O O O O O Hf O O O Ge Ca Ge O O O O O O Ge Ge O O Ca O O O Ge Ge", "tags": "1110111100111110000111101000101100000110110110000100000100101100011000012121212121222121221112221112222122112112122122121111221111112122122122111111111111111111111111", "positions_angstrom": [[2.669, 8.397, 12.666], [2.41, 7.443, 10.291], [2.208, 4.526, 10.011], [6.349, 4.383, 5.751], [7.02, 9.064, 9.169], [3.085, 7.1, 11.725], [1.826, 4.421, 11.585], [4.687, 6.973, 11.576], [3.03, 7.819, 6.103], [0.044, 4.913, 8.482], [10.393, 0.369, 9.819], [8.284, 3.516, 12.392], [8.343, 10.297, 11.367], [6.866, 5.377, 11.332], [2.008, 9.793, 12.063], [4.617, 9.996, 6.272], [5.6, 1.878, 5.757], [1.66, 4.864, 8.538], [2.139, 3.711, 7.506], [2.401, 5.764, 12.306], [7.162, 7.944, 11.467], [6.995, 4.448, 12.628], [2.463, 8.799, 9.398], [7.954, 4.515, 6.015], [6.171, 6.75, 10.965], [3.749, 8.804, 8.452], [10.024, 2.492, 7.437], [2.183, 3.877, 5.885], [6.545, 2.48, 10.194], [4.959, 3.397, 7.831], [0.389, 9.801, 12.139], [9.553, 3.251, 11.469], [3.728, 3.622, 5.455], [8.817, 10.15, 6.152], [9.662, 0.844, 5.42], [1.021, 2.878, 5.289], [1.15, 9.013, 8.45], [5.653, 3.508, 12.529], [6.173, 6.639, 9.345], [2.187, 6.271, 7.943], [0.22, 4.341, 11.745], [5.445, 2.303, 11.445], [5.723, 0.973, 8.23], [9.404, 8.473, 9.894], [2.542, 9.969, 10.543], [6.803, 7.678, 8.302], [1.872, 5.429, 5.476], [10.202, 9.527, 8.934], [5.679, 7.827, 7.133], [5.399, 1.005, 12.444], [5.149, 3.364, 6.203], [10.038, 2.383, 5.809], [9.385, 9.998, 7.653], [8.171, 4.303, 7.631], [5.798, 0.552, 6.648], [4.242, 2.252, 10.271], [9.48, 3.697, 8.379], [8.848, 3.365, 5.269], [10.081, 1.792, 11.955], [4.233, 8.568, 6.938], [7.951, 8.97, 10.511], [9.219, 3.198, 9.884], [7.244, 10.468, 6.268], [8.555, 5.945, 5.499], [9.135, 7.288, 6.218], [2.514, 3.124, 12.26], [5.351, 2.329, 9.034], [8.223, 7.359, 7.577], [0.26, 7.228, 6.396], [1.817, 6.752, 6.431], [8.934, 8.699, 5.417], [9.89, 0.326, 11.354], [1.482, 1.779, 23.077], [8.465, 5.346, 18.716], [4.076, 3.53, 21.992], [10.592, 8.672, 19.278], [9.324, 7.029, 21.968], [6.847, 3.968, 18.642], [2.96, 5.278, 21.696], [4.891, 9.983, 14.959], [8.205, 5.28, 21.684], [3.149, 8.707, 18.642], [5.447, 3.534, 23.465], [7.889, 10.524, 23.502], [6.741, 1.778, 23.088], [9.544, 6.89, 19.868], [4.077, 7.031, 21.989], [6.573, 6.207, 15.552], [9.322, 10.529, 21.968], [2.633, 3.527, 23.513], [8.812, 10.302, 15.754], [5.14, 5.804, 17.244], [4.55, 6.167, 14.791], [6.741, 5.279, 23.085], [10.691, 3.529, 23.444], [1.486, 5.277, 23.078], [5.662, 3.892, 15.705], [0.902, 2.415, 14.505], [6.905, 6.656, 19.249], [5.486, 1.786, 21.506], [5.487, 8.78, 21.505], [7.89, 7.03, 23.499], [2.632, 7.03, 23.505], [4.168, 10.456, 19.848], [8.206, 8.779, 21.681], [10.733, 1.783, 21.487], [9.448, 3.588, 19.822], [1.663, 3.317, 19.606], [10.734, 8.783, 21.489], [7.944, 5.338, 16.792], [6.994, 8.096, 15.528], [6.743, 8.777, 23.083], [6.605, 9.844, 16.247], [7.889, 3.53, 23.501], [1.485, 8.78, 23.076], [4.421, 7.285, 19.765], [4.074, 10.532, 21.988], [5.445, 10.532, 23.46], [10.172, 8.254, 17.387], [2.631, 10.53, 23.509], [5.164, 1.618, 19.344], [3.82, 2.156, 14.57], [7.145, 3.0, 16.632], [6.805, 10.641, 20.0], [10.692, 7.03, 23.443], [5.446, 7.031, 23.465], [4.561, 3.492, 19.969], [10.287, 1.644, 15.962], [2.997, 5.076, 18.621], [5.173, 5.302, 19.201], [3.867, 2.195, 17.877], [1.17, 5.416, 19.609], [9.323, 3.53, 21.969], [10.616, 2.024, 19.344], [2.958, 1.782, 21.694], [10.734, 5.278, 21.491], [1.57, 9.938, 18.927], [2.961, 8.783, 21.695], [5.484, 5.284, 21.506], [6.606, 1.278, 17.789], [10.69, 10.535, 23.442], [8.205, 1.779, 21.69], [5.196, 9.118, 17.803], [6.192, 8.605, 19.454], [7.2, 5.365, 13.908], [2.684, 8.012, 16.926], [8.796, 2.895, 15.66], [2.336, 2.089, 13.65], [1.06, 6.448, 16.384], [4.223, 4.917, 15.939], [10.519, 5.284, 18.054], [6.56, 1.341, 15.249], [1.697, 7.366, 19.457], [9.542, 10.538, 19.819], [9.135, 1.569, 17.944], [2.638, 4.264, 16.254], [8.029, 10.896, 18.742], [5.163, 1.065, 14.217], [2.521, 0.39, 13.124], [7.739, 9.279, 18.073], [2.721, 9.099, 15.02], [1.017, 2.393, 17.461], [0.415, 7.936, 14.829], [0.905, 10.422, 15.817], [2.56, 3.354, 17.927], [10.175, 9.129, 15.833]]}, "run_times": ["melt and quench of 2 cells with the learned potential PET-MAD, 64 runs (166 atoms): 2,285 to 4,811 s each on 4 vCPUs (AMD EPYC, Intel Xeon).", "r²SCAN relaxation, 128 runs (166 atoms): 95 to 694 s each on 16 vCPUs (AMD EPYC, Intel Xeon).", "HSE06 single point, 4 runs (166 atoms): 393 to 558 s each on 16 vCPUs (AMD EPYC)."]}